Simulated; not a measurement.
{"formula": "Sc2Mg2Cu2AuZn", "space_group": "P-4m2", "property": "electric field gradients and quadrupole couplings", "method": {"name": "r²SCAN", "program": "dft", "known_error": "These runs use's own PAW data, which differ from the ground state's."}, "notes": ["The gradients are for atoms at rest. Vzz is the tensor's principal value of largest size. A coupling is the size of eQVzz/h, for the isotope's tabulated quadrupole moment Q (Stone, IAEA, INDC(NDS)-0833, 2021). A site's number counts its element's sites in the structure's order.", "Spin–orbit coupling is left out, which can move the gradients at and beside Au. In our tests it moved some heavy elements' by next to nothing, and Bi's in Bi₂Se₃ by over half."], "caution": "Some of these results are doubtful; see the notes after them.", "values": {"sites": {"Sc": {"Vzz_1e21_V_per_m2": 0.81, "asymmetry": 0.99, "isotope": "45Sc", "quadrupole_coupling_size_MHz": 4.29, "highest_NQR_line_MHz": 0.823}, "Mg": {"Vzz_1e21_V_per_m2": 0.17, "asymmetry": 0.97, "isotope": "25Mg", "quadrupole_coupling_size_MHz": 0.803, "highest_NQR_line_MHz": 0.213}, "Cu1": {"Vzz_1e21_V_per_m2": -1.05, "asymmetry": 0.0, "isotope": "63Cu", "quadrupole_coupling_size_MHz": 5.56, "highest_NQR_line_MHz": 2.78}, "Cu2": {"Vzz_1e21_V_per_m2": 0.93, "asymmetry": 0.0, "isotope": "63Cu", "quadrupole_coupling_size_MHz": 4.96, "highest_NQR_line_MHz": 2.48}, "Au": {"Vzz_1e21_V_per_m2": 0.75, "asymmetry": 0.0, "Vzz_axis": "along c", "isotope": "197Au", "quadrupole_coupling_size_MHz": 9.87, "highest_NQR_line_MHz": 4.94}, "Zn": {"Vzz_1e21_V_per_m2": -0.18, "asymmetry": 0.0, "isotope": "67Zn", "quadrupole_coupling_size_MHz": 0.536, "highest_NQR_line_MHz": 0.161}}}, "structure": {"cell": {"a": 4.575, "c": 6.485}, "sites": [["Sc", "2g", 0, 0.5, 0.2514], ["Mg", "2g", 0, 0.5, 0.7481], ["Cu", "1a", 0, 0, 0], ["Cu", "1c", 0.5, 0.5, 0.5], ["Au", "1b", 0.5, 0.5, 0], ["Zn", "1d", 0, 0, 0.5]], "relaxed_in": "r²SCAN", "starting_structure": "a calculated one from the Open Quantum Materials Database"}, "ground_state": {"method": "r²SCAN", "program": "dft", "energy_above_hull_meV_per_atom": 37, "magnetic_order": "none"}, "notes_on_the_results": {"notes": ["At Au, a coarser mesh of k-points changes the gradient by 13%.", "By Löwdin's projections in the DFT code, Au's d orbitals hold 9.67 electrons, and dxy + dx²−y² − (dxz + dyz)/2 − dz² is 0.00, with z along the axis of Vzz. These counts move charge from anions to cations, so they compare only between sites with like neighbours, and to about 0.03 electron. A positive imbalance makes Vzz more positive, but uneven p orbitals, which aren't counted, often outweigh it.", "The gradient at Au is less sure than the known error says. Those of linear gold(I) were 11 to 38% too small, and those of square-planar gold(III) up to 1.9 mm/s off, most of all where the measured one is near zero.", "At Sc, Mg, Cu1, Cu2 and Zn, a coarser mesh of k-points may change the gradient by up to a quarter, or by 0.04 × 10²¹ V/m² where it is small.", "Where the asymmetry is near 1, Vzz's sign and axis say little."]}, "run_times": {"this_property": ["r²SCAN single point with electric field gradients (8 atoms, 2,916 k-points): 2.5 min on 4 vCPUs (Intel Xeon).", "r²SCAN single point with electric field gradients on a coarser k-mesh as a check (8 atoms, 1,372 k-points): 27 s on 4 vCPUs (Intel Xeon).", "r²SCAN single point (8 atoms, 640 k-points): 44 s on 4 vCPUs (AMD EPYC).", "Together these used 15 vCPU-minutes."]}}